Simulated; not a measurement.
{"material": "amorphous SiO₂/largely crystalline HfO₂ with an oxide layer of 75% Ga and 25% Sc", "family": "dipole layers between amorphous silica and largely crystalline hafnia", "design": {"dopant": "Sc", "codopant": "Ga", "share": 75}, "added_cations_1e14_per_cm2": {"Ga": 5.44, "Sc": 1.81}, "method": "Learned potentials made this structure. NEP89 quenched the two films, and PET-MAD relaxed them, and then, with every mass set to 25 u, melted the middle of the stack at 5000 K, held it at 3200 K for 4.5 ps, cooled it to 1400 K in 9 ps and then to 100 K, and relaxed it. r²SCAN at 500 eV (PAW, Γ point, dipole correction) then relaxed it for up to 12 steps, towards 0.12 eV/Å. Atoms tagged 0 stayed where the potentials put them, and those tagged 2 moved as one body. The undoped stacks' and crystalline oxides' values were calculated beforehand in the DFT code, with the same PAW files. A threshold shift is the vacuum step of a blank, which is the same stack with a layer of HfO₂, less this stack's.", "check_against_measurements": "This method missed its check: for six elements, differences between mean shifts were 0.32 V off, where 0.25 was allowed and predicting no change gives 0.44. That supports a large change's direction, and not its size. The other quantities are unchecked. No measured shift was compared for Ga. Measured with Sc alone, in other stacks: −0.05 V for a whole film of its oxide, with fixed charge taken out (Adachi et al., ECS Transactions 11(4), 157, 2007).", "limits": "There is no silicon channel, gate metal or fixed charge, and the layer was put at the interface by hand. The potentials have no explicit long-range electrostatics. PET-MAD's energies favour large dipoles more than r²SCAN's do, so it probably exaggerates differences between layers. The slab's free faces can set its gap. The melt's height is fixed by an assumed volume for each oxide, which the added thickness mostly repeats.", "note": "This is one small glass. Its step scatters from glass to glass by 0.6 to 1.2 V, depending on the layer, so only the mean of many is a prediction. A state's shares are as the DFT code divides it among the atoms, and another division would give other shares.", "zero_of_the_shifts": "The blank only adds HfO₂ to HfO₂, which should shift nothing, yet its vacuum step lies 0.26 ± 0.05 V from that of the stack with no layer, for an unknown cause. So the zero of these shifts is unsure by about that much, and those from the blank were mostly more negative than the measured ones.", "threshold_shift_of_all_cells_V": {"mean": 0.043, "standard_error": 0.068, "cells": 127, "mean_from_the_stack_with_no_layer": 0.308}, "r2SCAN": {"vacuum_step_hafnia_less_silica_eV": -1.273, "slab_gap_eV": 4.264, "highest_filled_state_shares": {"O": 0.96, "Si": 0.0, "Hf": 0.04, "Ga": 0.0, "Sc": 0.0}, "lowest_empty_state_shares": {"O": 0.43, "Si": 0.0, "Hf": 0.49, "Ga": 0.08, "Sc": 0.01}, "threshold_shift_V": -0.371, "largest_force_left_eV_per_angstrom": 0.199, "dopants": {"Ga": {"effective_coordination_number": 4.01, "oxygen_bond_angstrom": 1.873, "share_of_its_oxygens_on_Si": 0.32, "share_of_its_oxygens_on_Hf": 0.68}, "Sc": {"effective_coordination_number": 4.43, "oxygen_bond_angstrom": 2.056, "share_of_its_oxygens_on_Si": 0.43, "share_of_its_oxygens_on_Hf": 0.43}}, "Si_O_Si_bridges": 42, "oxygens_on_one_Si": 12, "O_O_bonds": 0}, "structure_from_the_learned_potentials": {"cell_angstrom": [10.5, 10.5, 29.0], "elements": "O O O O O O Si Si Si O O O Si O Si Si Si Si O O O O O Si O O O Si O O Si O O O Si O O O Si O O Si O O O O O Si Si O Si O O O O O Si O O Si O Si O Si Si Si O O Si O O O O Hf Hf O Hf Hf O O Hf O O O Hf O O O O O O O Hf O Hf O O O O O Hf Hf O O O Hf Hf Hf O Hf O Hf O O O Hf O Hf O O O O O Hf O O O O O Hf O O Hf O Hf O O O Hf O O Hf Hf O Ga O O Sc O Sc Ga O O Ga O O Ga O O O O O Ga Ga", "tags": "11001100000011010001100001110101101101101100000100001011100001010101011112222112122221212122212121222122211211112112121221211112221211111111221211111111111111111111", "positions_angstrom": [[0.715, 5.487, 12.35], [2.777, 5.078, 10.576], [2.245, 6.961, 6.179], [9.739, 0.756, 5.393], [9.738, 1.417, 9.812], [7.785, 10.101, 9.586], [4.377, 3.445, 6.961], [8.325, 4.834, 6.741], [2.793, 5.748, 7.108], [3.972, 4.904, 6.328], [1.731, 2.239, 9.031], [9.006, 8.667, 5.72], [4.981, 10.347, 12.447], [4.396, 8.899, 12.865], [6.05, 4.673, 8.969], [9.208, 10.437, 10.31], [5.438, 9.182, 6.797], [8.047, 7.608, 6.518], [8.058, 1.578, 7.163], [1.425, 1.094, 11.3], [3.662, 7.558, 10.787], [2.16, 9.079, 7.93], [0.265, 2.458, 6.969], [9.608, 6.411, 8.752], [4.755, 3.789, 8.521], [7.047, 3.992, 10.084], [0.31, 4.318, 17.461], [10.018, 5.705, 16.889], [3.973, 8.956, 6.122], [8.446, 4.882, 12.245], [6.451, 1.424, 7.041], [7.572, 2.41, 12.216], [2.42, 3.244, 12.465], [10.213, 9.863, 7.6], [9.592, 5.978, 11.944], [0.491, 3.566, 10.774], [1.187, 9.284, 5.522], [5.381, 5.909, 9.766], [2.348, 1.612, 12.578], [9.506, 5.06, 7.854], [9.533, 6.19, 10.339], [1.685, 4.372, 11.53], [5.422, 9.258, 8.44], [1.712, 4.614, 7.579], [3.032, 2.526, 6.847], [6.487, 8.022, 6.391], [5.645, 2.652, 6.329], [3.79, 6.217, 9.931], [9.346, 2.083, 6.303], [3.34, 6.514, 8.42], [2.411, 8.58, 6.394], [6.914, 4.845, 7.588], [6.095, 0.137, 13.635], [8.411, 7.38, 8.126], [0.068, 9.461, 9.991], [9.168, 10.339, 11.9], [0.653, 2.054, 10.206], [0.404, 7.352, 8.523], [8.251, 6.157, 5.804], [1.647, 2.975, 7.602], [6.047, 0.08, 6.237], [3.281, 7.808, 12.349], [5.942, 1.275, 8.574], [7.195, 3.919, 11.722], [10.173, 9.781, 5.979], [6.169, 10.366, 9.42], [8.738, 3.546, 5.819], [5.536, 10.386, 10.915], [0.667, 8.96, 8.544], [5.762, 4.378, 12.331], [1.816, 8.443, 12.44], [3.85, 1.026, 12.545], [5.424, 4.584, 19.863], [1.998, 4.51, 22.075], [8.996, 4.504, 22.081], [0.247, 0.368, 21.784], [0.252, 7.093, 23.176], [7.283, 4.805, 18.933], [9.043, 4.497, 19.881], [7.25, 5.619, 21.796], [5.611, 2.932, 16.587], [7.25, 0.37, 21.79], [5.501, 5.95, 23.607], [0.231, 3.09, 21.592], [3.748, 1.84, 23.176], [5.6, 9.437, 19.94], [1.997, 0.7, 23.593], [2.937, 9.223, 17.452], [5.495, 3.138, 23.561], [5.772, 5.034, 17.363], [2.007, 8.393, 23.54], [3.766, 8.342, 21.588], [0.243, 1.842, 23.175], [5.955, 6.054, 14.805], [3.756, 7.095, 23.176], [2.864, 5.398, 17.192], [9.002, 8.39, 23.553], [7.822, 0.871, 15.375], [2.002, 5.953, 23.599], [1.99, 3.14, 23.542], [5.502, 9.755, 22.072], [0.237, 3.478, 19.394], [8.998, 0.695, 23.601], [3.751, 0.37, 21.782], [5.506, 8.392, 23.551], [7.327, 8.798, 19.258], [3.718, 8.97, 19.425], [5.501, 4.504, 22.084], [1.894, 9.582, 19.966], [3.349, 2.405, 19.681], [2.108, 4.18, 19.906], [6.721, 6.69, 16.406], [5.493, 0.695, 23.599], [9.032, 9.618, 19.939], [0.306, 6.903, 17.698], [7.246, 1.841, 23.183], [1.512, 1.754, 19.409], [8.997, 9.754, 22.074], [3.943, 3.196, 17.951], [9.005, 5.948, 23.605], [3.756, 3.091, 21.595], [9.561, 1.825, 19.067], [3.754, 5.617, 21.791], [2.174, 7.306, 17.165], [7.526, 10.115, 17.641], [10.017, 6.184, 15.319], [5.185, 0.879, 16.369], [8.989, 3.138, 23.559], [7.244, 3.088, 21.598], [2.0, 9.759, 22.068], [3.958, 0.639, 18.945], [0.248, 5.616, 21.79], [2.317, 3.65, 16.259], [8.416, 5.498, 17.186], [0.215, 0.091, 19.334], [10.362, 10.369, 17.447], [1.971, 7.42, 15.289], [1.472, 0.895, 13.731], [6.572, 9.813, 15.812], [10.342, 9.401, 14.56], [0.246, 8.341, 21.59], [7.254, 7.095, 23.183], [8.708, 1.389, 17.229], [7.256, 8.339, 21.593], [9.441, 7.802, 14.58], [5.676, 8.326, 16.871], [1.518, 4.445, 14.768], [0.415, 9.768, 12.652], [6.51, 3.141, 14.817], [0.65, 0.528, 15.595], [7.186, 1.704, 13.812], [2.3, 1.537, 16.395], [4.125, 3.725, 15.304], [1.734, 6.093, 14.068], [7.163, 6.885, 18.83], [3.297, 6.362, 13.117], [5.325, 4.55, 14.053], [10.059, 2.052, 16.016], [7.292, 2.897, 17.782], [9.472, 7.34, 12.788], [7.81, 8.183, 15.387], [3.666, 7.068, 18.855], [4.217, 5.273, 18.526], [3.557, 0.452, 17.14]]}, "structure_after_r2SCAN": {"cell_angstrom": [10.5, 10.5, 29.0], "elements": "O O O O O O Si Si Si O O O Si O Si Si Si Si O O O O O Si O O O Si O O Si O O O Si O O O Si O O Si O O O O O Si Si O Si O O O O O Si O O Si O Si O Si Si Si O O Si O O O O Hf Hf O Hf Hf O O Hf O O O Hf O O O O O O O Hf O Hf O O O O O Hf Hf O O O Hf Hf Hf O Hf O Hf O O O Hf O Hf O O O O O Hf O O O O O Hf O O Hf O Hf O O O Hf O O Hf Hf O Ga O O Sc O Sc Ga O O Ga O O Ga O O O O O Ga Ga", "tags": "11001100000011010001100001110101101101101100000100001011100001010101011112222112122221212122212121222122211211112112121221211112221211111111221211111111111111111111", "positions_angstrom": [[0.643, 5.604, 12.251], [2.745, 5.153, 10.611], [2.245, 6.961, 6.179], [9.739, 0.756, 5.393], [9.719, 1.438, 9.748], [7.799, 10.094, 9.573], [4.377, 3.445, 6.961], [8.325, 4.834, 6.741], [2.793, 5.748, 7.108], [3.972, 4.904, 6.328], [1.731, 2.239, 9.031], [9.006, 8.667, 5.72], [4.947, 10.513, 12.389], [4.315, 9.084, 12.831], [6.05, 4.673, 8.969], [9.216, 10.464, 10.287], [5.438, 9.182, 6.797], [8.047, 7.608, 6.518], [8.058, 1.578, 7.163], [1.358, 1.16, 11.286], [3.703, 7.597, 10.792], [2.16, 9.079, 7.93], [0.265, 2.458, 6.969], [9.608, 6.411, 8.752], [4.755, 3.789, 8.521], [7.07, 4.076, 10.085], [0.167, 4.734, 17.336], [9.878, 6.121, 16.786], [3.973, 8.956, 6.122], [8.36, 5.09, 12.284], [6.451, 1.424, 7.041], [7.512, 2.606, 12.192], [2.288, 3.335, 12.475], [10.213, 9.863, 7.6], [9.536, 6.131, 11.933], [0.44, 3.627, 10.7], [1.187, 9.284, 5.522], [5.371, 5.926, 9.739], [2.311, 1.705, 12.527], [9.506, 5.06, 7.854], [9.467, 6.248, 10.324], [1.589, 4.454, 11.502], [5.422, 9.258, 8.44], [1.712, 4.614, 7.579], [3.032, 2.526, 6.847], [6.487, 8.022, 6.391], [5.645, 2.652, 6.329], [3.792, 6.24, 9.931], [9.346, 2.083, 6.303], [3.34, 6.514, 8.42], [2.411, 8.58, 6.394], [6.914, 4.845, 7.588], [5.987, 0.389, 13.599], [8.411, 7.38, 8.126], [0.091, 9.482, 9.993], [9.215, 10.41, 11.877], [0.611, 2.103, 10.171], [0.404, 7.352, 8.523], [8.251, 6.157, 5.804], [1.647, 2.975, 7.602], [6.047, 0.08, 6.237], [3.382, 7.845, 12.354], [5.942, 1.275, 8.574], [7.13, 4.118, 11.731], [10.173, 9.781, 5.979], [6.184, 10.368, 9.405], [8.738, 3.546, 5.819], [5.56, 10.42, 10.895], [0.667, 8.96, 8.544], [5.681, 4.609, 12.25], [1.802, 8.182, 12.57], [3.822, 1.188, 12.362], [5.27, 5.048, 19.737], [1.859, 5.024, 21.94], [8.856, 5.018, 21.946], [0.107, 0.882, 21.649], [0.113, 7.607, 23.042], [7.151, 5.24, 18.807], [8.909, 4.974, 19.76], [7.11, 6.133, 21.662], [5.473, 3.411, 16.422], [7.11, 0.884, 21.655], [5.362, 6.463, 23.473], [0.092, 3.604, 21.458], [3.609, 2.354, 23.041], [5.462, 9.922, 19.813], [1.857, 1.214, 23.458], [2.763, 9.704, 17.325], [5.356, 3.652, 23.426], [5.621, 5.482, 17.25], [1.868, 8.907, 23.405], [3.626, 8.856, 21.453], [0.104, 2.355, 23.04], [5.948, 6.395, 14.655], [3.617, 7.609, 23.041], [2.72, 5.847, 17.111], [8.863, 8.904, 23.418], [7.738, 1.189, 15.291], [1.863, 6.467, 23.464], [1.851, 3.654, 23.408], [5.363, 10.269, 21.937], [0.099, 3.941, 19.277], [8.859, 1.209, 23.466], [3.612, 0.884, 21.647], [5.367, 8.905, 23.416], [7.2, 9.242, 19.194], [3.582, 9.472, 19.286], [5.362, 5.018, 21.949], [1.763, 10.084, 19.845], [3.222, 2.887, 19.546], [1.973, 4.664, 19.775], [6.578, 7.098, 16.272], [5.354, 1.209, 23.464], [8.899, 10.115, 19.824], [0.162, 7.328, 17.576], [7.106, 2.355, 23.048], [1.385, 2.237, 19.282], [8.858, 10.268, 21.939], [3.78, 3.633, 17.804], [8.866, 6.462, 23.47], [3.617, 3.605, 21.46], [9.434, 2.289, 18.935], [3.614, 6.131, 21.656], [2.041, 7.756, 17.084], [7.352, 10.532, 17.574], [9.874, 6.548, 15.218], [5.047, 1.326, 16.254], [8.85, 3.652, 23.424], [7.105, 3.602, 21.463], [1.861, 10.273, 21.933], [3.809, 1.113, 18.808], [0.109, 6.13, 21.656], [2.169, 4.109, 16.151], [8.278, 5.934, 17.102], [0.084, 0.569, 19.205], [10.204, 10.798, 17.329], [1.988, 7.78, 15.213], [1.542, 0.908, 13.69], [6.402, 10.204, 15.762], [10.275, 9.65, 14.468], [0.107, 8.855, 21.456], [7.115, 7.609, 23.048], [8.559, 1.83, 17.104], [7.116, 8.853, 21.458], [9.262, 8.122, 14.484], [5.449, 8.699, 16.656], [1.403, 4.926, 14.661], [0.436, 9.785, 12.616], [6.355, 3.481, 14.7], [0.499, 0.891, 15.494], [7.036, 2.029, 13.799], [2.124, 1.989, 16.25], [3.974, 4.2, 15.179], [1.665, 6.553, 13.913], [7.003, 7.348, 18.714], [3.496, 6.429, 13.193], [4.974, 5.117, 13.834], [9.914, 2.444, 15.86], [7.16, 3.352, 17.65], [9.472, 7.548, 12.706], [7.683, 8.593, 15.306], [3.536, 7.56, 18.738], [4.074, 5.761, 18.416], [3.402, 0.935, 16.999]]}, "run_times": ["melt and quench of 2 cells with the learned potential PET-MAD, 64 runs (164 atoms): 2,055 to 5,384 s each on 4 vCPUs (AMD EPYC, Intel Xeon).", "r²SCAN relaxation, 128 runs (164 atoms): 103 to 858 s each on 16 vCPUs (AMD EPYC, Intel Xeon).", "HSE06 single point, 4 runs (164 atoms): 388 to 704 s each on 16 vCPUs (AMD EPYC, Intel Xeon)."]}